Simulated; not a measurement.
{"formula": "Ba2NbVS6", "space_group": "C2/m", "property": "band gap", "method": {"name": "HSE06, without phonons or spin–orbit coupling", "program": "dft", "known_error": "In our tests on 44 magnetic insulators of 3d metals, HSE06 missed the measured gap, mostly an edge of absorption, by 0.7 eV on average, and was usually too wide."}, "notes": ["Whether the gap is direct is judged in the zone of the magnetic cell, which is twice as large as the crystal's primitive cell and folds its bands.", "HSE06 can open a false gap in a magnetic chalcogenide, pnictide or intermetallic compound of V, Cr, Fe, Co or Ni that is really a metal, or make a real gap far too wide: in one of our tests three times the measured one.", "The remaining notes are on the crystal's structure and ground state.", "r²SCAN can choose the wrong magnetic order, or give one to a crystal that really has none."], "caution": "The crystal's structure or ground state is in some doubt; see the notes after the results.", "structure": {"cell": {"a": 11.894, "b": 6.805, "c": 12.294, "beta": 111.9}, "sites": [["Ba", "4i", 0.1283, 0, 0.3685], ["Ba", "4i", 0.288, 0, 0.8771], ["Nb", "2a", 0, 0, 0], ["Nb", "2d", 0, 0.5, 0.5], ["V", "4i", 0.4249, 0, 0.2465], ["S", "4i", 0.2189, 0, 0.1025], ["S", "4i", 0.3662, 0, 0.6102], ["S", "8j", 0.0188, 0.2523, 0.8661], ["S", "8j", 0.1231, 0.2524, 0.6402]], "relaxed_in": "r²SCAN", "starting_structure": "a calculated one from the Alexandria database"}, "values": {"band_gap_eV": 1.09, "gap_type": "indirect, but nearly direct", "least_direct_gap_eV": 1.11}, "ground_state": {"method": "r²SCAN", "program": "dft", "energy_above_hull_meV_per_atom": 34, "band_gap_eV": 0.1, "magnetic_order": "antiferromagnetic"}, "notes_on_the_results": {"notes": ["The remaining notes are on the crystal's structure and ground state.", "The crystal's relaxation began in space group R-3m with 20 atoms in the primitive cell, and didn't keep that symmetry.", "Calculated moments can open a gap as narrow as this crystal's in one that is really a metal, as r²SCAN's do in TaSe₂, though a real gap may also be wider."]}, "run_times": {"this_property": ["HSE06 single point with band energies (40 atoms, 9 k-points, bands at 5 k-points, spin-polarised): 81 s on 32 vCPUs (AMD EPYC)."]}}